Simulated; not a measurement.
{"formula": "CaZnCoF6", "space_group": "P-31c", "property": "infrared spectrum", "method": {"name": "r²SCAN+U (U = 2.3 eV on Co), from the harmonic vibrations at Γ and the Born charges, with those charges from Berry phases, and with the electronic permittivity in HSE06", "program": "dft", "known_error": "In our tests of r²SCAN on 200 measured infrared and Raman lines of 41 crystals, half of the frequencies were within 1.6% and nine in ten within 7%, soft ones worst, but no intensity was compared with a measurement; none of those tests was on a magnet."}, "notes": ["In our tests HSE06's electronic permittivity was 5% below the measured one in MnO, and 7 to 25% below PBEsol+U's in four oxides.", "By symmetry, the optical modes are 3A1g + 8Eg, seen in Raman spectra alone; 5A2u + 9Eu, seen in infrared spectra alone; and 4A1u + 5A2g, seen in neither.", "Only a few kinds of bond are examined in naming a mode's motion, so it may also stretch others.", "The lines are at their harmonic, transverse frequencies. Stability away from Γ wasn't calculated. Intensities are areas, averaged over directions and for a mole of the formula as it's written. A relative one has the largest as 100, and is null where symmetry forbids the line. Brackets give the direction of the field that is absorbed. Only the main shares of the kinetic energy are given.", "The remaining notes are on the crystal's structure and ground state.", "In our tests on five chlorides and bromides, the gap in r²SCAN with a U was up to 1.5 eV too narrow. We have tested no fluoride, whose gap may be several eV too narrow.", "r²SCAN+U can choose the wrong magnetic order, or give one to a crystal that really has none."], "caution": "The crystal's structure or ground state is in some doubt; see the notes after the results.", "structure": {"cell": {"a": 5.285, "c": 9.688}, "sites": [["Ca", "2b", 0, 0, 0], ["Zn", "2c", "1/3", "2/3", 0.25], ["Co", "2d", "2/3", "1/3", 0.25], ["F", "12i", -0.0019, 0.3484, 0.6376]], "relaxed_in": "r²SCAN+U (U = 2.3 eV on Co)", "starting_structure": "a calculated one from the Alexandria database"}, "values": {"infrared_active_lines": 14, "strongest_line_cm-1": 351, "its_intensity_km_per_mol": 1088, "total_intensity_km_per_mol": 2124, "highest_polar_longitudinal_frequency_cm-1": 504, "lines": [{"frequency_cm-1": 91, "symmetry": "Eg", "relative_intensity": null, "raman_active": true, "kinetic_energy": "F 45%, Zn 30%, Co 25%"}, {"frequency_cm-1": 105, "symmetry": "A2g", "relative_intensity": null, "raman_active": false, "kinetic_energy": "Zn 56%, F 41%"}, {"frequency_cm-1": 110, "symmetry": "A2g", "relative_intensity": null, "raman_active": false, "kinetic_energy": "Co 64%, F 21%"}, {"frequency_cm-1": 113, "symmetry": "Eu (⊥ c)", "relative_intensity": 0, "raman_active": false, "kinetic_energy": "F 94%"}, {"frequency_cm-1": 120, "symmetry": "A2u (∥ c)", "relative_intensity": 7, "raman_active": false, "kinetic_energy": "F 51%, Zn 26%"}, {"frequency_cm-1": 124, "symmetry": "A2u (∥ c)", "relative_intensity": 4, "raman_active": false, "kinetic_energy": "F 36%, Co 33%, Zn 21%"}, {"frequency_cm-1": 146, "symmetry": "Eg", "relative_intensity": null, "raman_active": true, "kinetic_energy": "F 92%"}, {"frequency_cm-1": 168, "symmetry": "Eu (⊥ c)", "relative_intensity": 2, "raman_active": false, "kinetic_energy": "Ca 54%, F 20%, Zn 18%"}, {"frequency_cm-1": 184, "symmetry": "Eu (⊥ c)", "relative_intensity": 22, "raman_active": false, "kinetic_energy": "F 82%"}, {"frequency_cm-1": 203, "symmetry": "Eg", "relative_intensity": null, "raman_active": true, "kinetic_energy": "F 76%, Zn 23%"}, {"frequency_cm-1": 215, "symmetry": "A1u", "relative_intensity": null, "raman_active": false, "kinetic_energy": "F 95%"}, {"frequency_cm-1": 221, "symmetry": "Eu (⊥ c)", "relative_intensity": 3, "raman_active": false, "kinetic_energy": "Ca 66%"}, {"frequency_cm-1": 225, "symmetry": "A2g", "relative_intensity": null, "raman_active": false, "kinetic_energy": "F 76%"}, {"frequency_cm-1": 240, "symmetry": "A1g", "relative_intensity": null, "raman_active": true, "kinetic_energy": "F 100%"}, {"frequency_cm-1": 240, "symmetry": "A1u", "relative_intensity": null, "raman_active": false, "kinetic_energy": "Ca 77%, F 23%"}, {"frequency_cm-1": 242, "symmetry": "Eg", "relative_intensity": null, "raman_active": true, "kinetic_energy": "Co 42%, Zn 30%, F 28%"}, {"frequency_cm-1": 244, "symmetry": "Eu (⊥ c)", "relative_intensity": 0, "raman_active": false, "kinetic_energy": "F 58%, Co 18%, Zn 18%"}, {"frequency_cm-1": 266, "symmetry": "Eg", "relative_intensity": null, "raman_active": true, "kinetic_energy": "F 100%", "motion": "stretches Zn–F"}, {"frequency_cm-1": 276, "symmetry": "Eu (⊥ c)", "relative_intensity": 2, "raman_active": false, "kinetic_energy": "F 48%, Ca 26%"}, {"frequency_cm-1": 277, "symmetry": "A2u (∥ c)", "relative_intensity": 0, "raman_active": false, "kinetic_energy": "Ca 56%, Zn 18%, Co 16%"}, {"frequency_cm-1": 310, "symmetry": "Eg", "relative_intensity": null, "raman_active": true, "kinetic_energy": "F 98%"}, {"frequency_cm-1": 319, "symmetry": "Eu (⊥ c)", "relative_intensity": 4, "raman_active": false, "kinetic_energy": "F 86%"}, {"frequency_cm-1": 336, "symmetry": "A2g", "relative_intensity": null, "raman_active": false, "kinetic_energy": "F 87%", "motion": "stretches Zn–F and Co–F"}, {"frequency_cm-1": 341, "symmetry": "A2u (∥ c)", "relative_intensity": 7, "raman_active": false, "kinetic_energy": "F 87%", "motion": "stretches Zn–F"}, {"frequency_cm-1": 351, "symmetry": "Eu (⊥ c)", "relative_intensity": 100, "raman_active": false, "kinetic_energy": "F 72%, Co 16%", "motion": "stretches Co–F and Zn–F"}, {"frequency_cm-1": 354, "symmetry": "Eg", "relative_intensity": null, "raman_active": true, "kinetic_energy": "F 75%, Co 17%", "motion": "stretches Zn–F and Co–F"}, {"frequency_cm-1": 357, "symmetry": "A2u (∥ c)", "relative_intensity": 42, "raman_active": false, "kinetic_energy": "F 75%, Co 17%", "motion": "stretches Co–F"}, {"frequency_cm-1": 402, "symmetry": "A1g", "relative_intensity": null, "raman_active": true, "kinetic_energy": "F 100%"}, {"frequency_cm-1": 408, "symmetry": "Eg", "relative_intensity": null, "raman_active": true, "kinetic_energy": "F 86%", "motion": "stretches Co–F and Zn–F"}, {"frequency_cm-1": 409, "symmetry": "A1u", "relative_intensity": null, "raman_active": false, "kinetic_energy": "F 100%"}, {"frequency_cm-1": 414, "symmetry": "Eu (⊥ c)", "relative_intensity": 0, "raman_active": false, "kinetic_energy": "F 85%", "motion": "stretches Co–F and Zn–F"}, {"frequency_cm-1": 460, "symmetry": "A1g", "relative_intensity": null, "raman_active": true, "kinetic_energy": "F 100%"}, {"frequency_cm-1": 467, "symmetry": "A2g", "relative_intensity": null, "raman_active": false, "kinetic_energy": "F 75%", "motion": "stretches Co–F and Zn–F"}, {"frequency_cm-1": 487, "symmetry": "A1u", "relative_intensity": null, "raman_active": false, "kinetic_energy": "F 81%, Ca 19%"}]}, "ground_state": {"method": "r²SCAN+U", "program": "dft", "energy_above_hull_meV_per_atom": 22, "magnetic_order": "ferromagnetic", "kind_of_order_is_decided_in_this_method": false}, "notes_on_the_results": {"notes": ["The Born charges, as means over directions and each element's atoms, are 2.44 for Ca, 2.19 for Zn, 2.10 for Co and −1.12 for F. A line's dipole needn't follow from the mean Born charges, since their principal values run from −1.43 to −0.70 for F.", "The remaining notes are on the crystal's structure and ground state.", "The magnetic order is undecided, since the lowest states are too close to rank with confidence."]}, "run_times": {"this_property": ["r²SCAN+U finite-difference Γ-point phonons with their ground state (18 atoms, 48 k-points, spin-polarised): 4.5 min on 16 vCPUs (Intel Xeon).", "r²SCAN+U single point with Berry-phase polarisation (18 atoms, 75 k-points, spin-polarised): 21 s on 4 vCPUs (Intel Xeon).", "r²SCAN+U single point with Berry-phase polarisation, 9 runs (18 atoms, 75 k-points, spin-polarised): 12 to 45 s each on 16 vCPUs, summing to 4.2 min.", "HSE06 single point (18 atoms, 12 k-points, spin-polarised): 65 s on 16 vCPUs (Intel Xeon).", "HSE06 DFPT permittivity and Born charges with their ground state (18 atoms, 12 k-points, further k-points of its own for the field's response, spin-polarised): 4.6 min on 16 vCPUs (Intel Xeon).", "Together these used 3.9 vCPU-hours."]}}